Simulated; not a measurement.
{"material": "amorphous SiO₂/largely crystalline HfO₂ with an oxide layer of 75% B and 25% La", "family": "dipole layers between amorphous silica and largely crystalline hafnia", "design": {"dopant": "B", "codopant": "La", "share": 25}, "added_cations_1e14_per_cm2": {"B": 5.44, "La": 1.81}, "method": "Learned potentials made this structure. NEP89 quenched the two films, and PET-MAD relaxed them, and then, with every mass set to 25 u, melted the middle of the stack at 5000 K, held it at 3200 K for 4.5 ps, cooled it to 1400 K in 9 ps and then to 100 K, and relaxed it. r²SCAN at 500 eV (PAW, Γ point, dipole correction) then relaxed it for up to 12 steps, towards 0.12 eV/Å. Atoms tagged 0 stayed where the potentials put them, and those tagged 2 moved as one body. The undoped stacks' and crystalline oxides' values were calculated beforehand in the DFT code, with the same PAW files. A threshold shift is the vacuum step of a blank, which is the same stack with a layer of HfO₂, less this stack's.", "check_against_measurements": "This method missed its check: for six elements, differences between mean shifts were 0.32 V off, where 0.25 was allowed and predicting no change gives 0.44. That supports a large change's direction, and not its size. The other quantities are unchecked.", "limits": "There is no silicon channel, gate metal or fixed charge, and the layer was put at the interface by hand. The potentials have no explicit long-range electrostatics. PET-MAD's energies favour large dipoles more than r²SCAN's do, so it probably exaggerates differences between layers. The slab's free faces can set its gap. The melt's height is fixed by an assumed volume for each oxide, which the added thickness mostly repeats.", "note": "This is one small glass. Its step scatters from glass to glass by 0.6 to 1.2 V, depending on the layer, so only the mean of many is a prediction. A state's shares are as the DFT code divides it among the atoms, and another division would give other shares.", "zero_of_the_shifts": "The blank only adds HfO₂ to HfO₂, which should shift nothing, yet its vacuum step lies 0.26 ± 0.05 V from that of the stack with no layer, for an unknown cause. So the zero of these shifts is unsure by about that much, and those from the blank were mostly more negative than the measured ones.", "threshold_shift_of_all_cells_V": {"mean": -0.348, "standard_error": 0.078, "cells": 126, "mean_from_the_stack_with_no_layer": -0.085}, "r2SCAN": {"vacuum_step_hafnia_less_silica_eV": -2.062, "slab_gap_eV": 3.623, "highest_filled_state_shares": {"O": 0.94, "Si": 0.02, "Hf": 0.0, "B": 0.02, "La": 0.03}, "lowest_empty_state_shares": {"O": 0.39, "Si": 0.0, "Hf": 0.61, "B": 0.0, "La": 0.0}, "threshold_shift_V": 0.454, "largest_force_left_eV_per_angstrom": 0.106, "dopants": {"B": {"effective_coordination_number": 2.93, "oxygen_bond_angstrom": 1.371, "share_of_its_oxygens_on_Si": 0.31, "share_of_its_oxygens_on_Hf": 0.5}, "La": {"effective_coordination_number": 3.77, "oxygen_bond_angstrom": 2.336, "share_of_its_oxygens_on_Si": 0.12, "share_of_its_oxygens_on_Hf": 0.62}}, "Si_O_Si_bridges": 43, "oxygens_on_one_Si": 10, "O_O_bonds": 0}, "structure_from_the_learned_potentials": {"cell_angstrom": [10.5, 10.5, 29.0], "elements": "O O O Si O Si O Si O O O Si Si O Si O Si O O Si O O O Si Si O O O Si Si O Si O Si O Si O Si O Si O O Si O Si O O O O Si O O O O O O O O O O Si O Si O Si O O O O O Si O Hf Hf O Hf O O O O O O Hf O Hf Hf O Hf O Hf O O O O O Hf Hf Hf O O Hf O Hf O O O O Hf Hf O O O Hf O O O Hf O O Hf O O O Hf O O O O O O Hf O Hf O O O Hf O O Hf O O Hf O O B La B O O O La O O O B O B O O B O O B", "tags": "11101001101000111110100100000011100101010110010010110101001111001000111022211212212212111122111211121212112121212212112221222121211121221212122111111111111111111111", "positions_angstrom": [[2.518, 5.91, 10.032], [7.205, 10.108, 11.64], [4.681, 0.411, 9.949], [3.048, 6.274, 8.572], [5.455, 5.579, 9.79], [3.704, 4.766, 6.106], [3.866, 1.414, 7.617], [6.222, 8.825, 11.576], [6.465, 4.249, 16.103], [5.513, 8.206, 5.492], [8.87, 8.387, 14.324], [8.765, 9.824, 6.424], [5.03, 0.634, 8.434], [2.208, 0.648, 5.668], [3.653, 10.226, 10.99], [4.611, 9.089, 11.693], [5.619, 7.069, 9.136], [9.11, 7.49, 11.869], [8.337, 1.809, 10.016], [8.962, 6.721, 6.616], [6.796, 2.433, 17.941], [8.94, 5.704, 7.895], [10.147, 10.12, 5.58], [1.683, 7.126, 13.174], [7.987, 1.631, 8.411], [7.657, 6.452, 5.645], [0.04, 3.918, 9.053], [5.44, 9.821, 7.542], [5.764, 9.775, 5.935], [8.961, 4.293, 8.692], [3.179, 0.749, 12.11], [8.182, 7.366, 13.248], [0.758, 1.285, 9.531], [3.611, 1.467, 6.016], [2.461, 5.691, 5.504], [10.258, 8.183, 15.117], [8.666, 0.412, 7.614], [7.676, 3.05, 10.872], [1.766, 6.825, 7.75], [1.04, 10.159, 9.293], [6.324, 6.992, 7.689], [8.174, 4.403, 10.089], [2.51, 4.864, 11.232], [6.371, 1.542, 8.484], [6.106, 6.777, 6.084], [6.066, 3.151, 10.844], [8.414, 3.063, 7.762], [5.112, 5.533, 5.68], [2.427, 9.756, 10.029], [1.471, 6.856, 6.141], [6.398, 8.059, 10.136], [10.424, 9.169, 9.97], [4.819, 0.511, 5.34], [1.804, 5.629, 12.489], [8.879, 8.308, 7.021], [3.974, 4.415, 11.742], [3.632, 4.993, 7.727], [3.628, 3.132, 5.694], [1.102, 8.23, 12.125], [10.394, 2.71, 11.644], [10.156, 8.721, 11.523], [6.694, 7.932, 12.85], [1.202, 9.896, 6.086], [1.726, 8.403, 5.607], [5.466, 4.651, 11.125], [1.096, 9.805, 7.691], [4.09, 7.516, 8.77], [7.354, 10.024, 5.608], [6.292, 5.35, 12.26], [1.986, 3.446, 10.668], [0.597, 2.788, 10.162], [10.402, 6.494, 5.874], [4.127, 9.408, 23.226], [9.384, 9.403, 23.238], [5.274, 0.655, 23.66], [2.813, 9.542, 19.502], [1.79, 4.159, 19.883], [0.347, 2.403, 21.842], [5.367, 0.399, 14.801], [5.599, 5.907, 21.841], [5.27, 4.157, 23.655], [4.624, 5.931, 17.898], [4.123, 5.904, 23.226], [8.13, 2.403, 21.655], [5.758, 7.636, 18.223], [1.465, 0.655, 22.124], [7.233, 4.234, 19.882], [0.528, 7.44, 18.268], [8.039, 0.676, 13.62], [8.367, 6.11, 19.585], [0.35, 9.404, 21.843], [8.125, 5.906, 21.654], [4.014, 0.534, 19.026], [6.898, 9.217, 17.864], [1.96, 2.356, 17.796], [1.459, 7.653, 22.12], [6.207, 5.122, 14.249], [3.04, 2.214, 19.47], [4.153, 7.934, 19.336], [2.833, 0.659, 23.599], [1.395, 0.365, 16.302], [0.027, 7.649, 23.653], [3.183, 5.788, 19.395], [5.269, 7.655, 23.657], [1.579, 9.31, 17.875], [9.229, 0.574, 19.066], [8.088, 0.655, 23.617], [5.993, 4.353, 17.989], [4.124, 2.404, 23.228], [3.259, 0.144, 15.638], [2.872, 5.901, 21.637], [9.392, 7.94, 19.414], [1.461, 4.153, 22.121], [2.878, 9.416, 21.638], [4.311, 3.864, 19.22], [5.605, 9.408, 21.846], [7.888, 2.267, 19.53], [9.986, 5.512, 18.674], [2.83, 4.156, 23.594], [9.381, 2.4, 23.238], [0.344, 5.902, 21.838], [5.594, 3.162, 13.979], [8.084, 7.655, 23.611], [6.715, 4.155, 22.137], [0.026, 4.152, 23.656], [9.544, 10.055, 12.206], [2.877, 2.402, 21.637], [1.878, 5.871, 17.859], [2.83, 7.657, 23.589], [10.067, 1.04, 16.891], [7.995, 9.476, 19.464], [1.713, 7.56, 19.982], [9.379, 5.901, 23.237], [6.896, 0.613, 20.089], [8.083, 4.154, 23.611], [8.133, 9.412, 21.656], [0.786, 4.051, 17.915], [0.031, 0.652, 23.658], [6.862, 7.678, 20.004], [6.719, 0.656, 22.141], [0.609, 9.56, 15.127], [5.604, 2.405, 21.847], [6.714, 7.656, 22.138], [1.676, 0.682, 20.082], [1.393, 2.002, 14.927], [4.44, 10.045, 15.283], [3.644, 2.005, 13.787], [8.254, 10.451, 12.526], [4.804, 6.396, 14.799], [9.727, 2.74, 18.578], [10.017, 7.71, 16.628], [7.142, 1.864, 15.209], [4.599, 8.656, 15.413], [7.149, 6.104, 18.024], [3.082, 7.688, 13.788], [0.403, 2.965, 14.97], [8.01, 5.985, 14.05], [4.156, 7.569, 14.64], [0.628, 7.001, 14.389], [8.211, 3.076, 12.408], [9.553, 2.906, 12.69], [9.89, 3.011, 14.013], [0.34, 3.851, 16.003], [9.802, 1.408, 18.128]]}, "structure_after_r2SCAN": {"cell_angstrom": [10.5, 10.5, 29.0], "elements": "O O O Si O Si O Si O O O Si Si O Si O Si O O Si O O O Si Si O O O Si Si O Si O Si O Si O Si O Si O O Si O Si O O O O Si O O O O O O O O O O Si O Si O Si O O O O O Si O Hf Hf O Hf O O O O O O Hf O Hf Hf O Hf O Hf O O O O O Hf Hf Hf O O Hf O Hf O O O O Hf Hf O O O Hf O O O Hf O O Hf O O O Hf O O O O O O Hf O Hf O O O Hf O O Hf O O Hf O O B La B O O O La O O O B O B O O B O O B", "tags": "11101001101000111110100100000011100101010110010010110101001111001000111022211212212212111122111211121212112121212212112221222121211121221212122111111111111111111111", "positions_angstrom": [[2.506, 5.911, 10.032], [7.156, 10.067, 11.639], [4.675, 0.396, 9.95], [3.048, 6.274, 8.572], [5.43, 5.558, 9.749], [3.704, 4.766, 6.106], [3.866, 1.414, 7.617], [6.186, 8.78, 11.541], [6.554, 4.281, 15.998], [5.513, 8.206, 5.492], [8.762, 8.388, 14.211], [8.765, 9.824, 6.424], [5.03, 0.634, 8.434], [2.208, 0.648, 5.668], [3.636, 10.178, 10.957], [4.574, 9.025, 11.653], [5.611, 7.054, 9.119], [9.111, 7.475, 11.805], [8.323, 1.785, 10.014], [8.962, 6.721, 6.616], [6.519, 2.479, 17.815], [8.94, 5.704, 7.895], [10.147, 10.12, 5.58], [1.662, 7.176, 13.203], [7.987, 1.631, 8.411], [7.657, 6.452, 5.645], [0.04, 3.918, 9.053], [5.44, 9.821, 7.542], [5.764, 9.775, 5.935], [8.961, 4.293, 8.692], [3.134, 0.664, 12.101], [8.152, 7.313, 13.152], [0.779, 1.291, 9.536], [3.611, 1.467, 6.016], [2.461, 5.691, 5.504], [10.147, 8.244, 15.009], [8.666, 0.412, 7.614], [7.631, 3.027, 10.833], [1.766, 6.825, 7.75], [1.038, 10.164, 9.281], [6.324, 6.992, 7.689], [8.159, 4.383, 10.082], [2.496, 4.893, 11.251], [6.371, 1.542, 8.484], [6.106, 6.777, 6.084], [6.019, 3.119, 10.768], [8.414, 3.063, 7.762], [5.112, 5.533, 5.68], [2.422, 9.72, 9.992], [1.471, 6.856, 6.141], [6.403, 8.039, 10.105], [10.416, 9.184, 9.954], [4.819, 0.511, 5.34], [1.841, 5.69, 12.518], [8.879, 8.308, 7.021], [3.964, 4.422, 11.729], [3.632, 4.993, 7.727], [3.628, 3.132, 5.694], [1.093, 8.267, 12.136], [10.322, 2.683, 11.61], [10.143, 8.729, 11.496], [6.647, 7.844, 12.784], [1.202, 9.896, 6.086], [1.726, 8.403, 5.607], [5.44, 4.619, 11.066], [1.096, 9.805, 7.691], [4.09, 7.516, 8.77], [7.354, 10.024, 5.608], [6.307, 5.29, 12.187], [1.938, 3.471, 10.738], [0.582, 2.791, 10.166], [10.402, 6.494, 5.874], [3.946, 9.512, 23.023], [9.203, 9.507, 23.035], [5.093, 0.759, 23.457], [2.642, 9.642, 19.306], [1.602, 4.256, 19.693], [0.167, 2.507, 21.638], [5.314, 0.296, 14.94], [5.418, 6.011, 21.638], [5.089, 4.262, 23.452], [4.427, 5.966, 17.654], [3.942, 6.009, 23.022], [7.949, 2.508, 21.452], [5.501, 7.763, 17.771], [1.284, 0.759, 21.92], [7.042, 4.349, 19.651], [0.324, 7.528, 18.147], [7.98, 0.651, 13.596], [8.114, 6.256, 19.366], [0.17, 9.509, 21.64], [7.944, 6.011, 21.451], [3.824, 0.637, 18.808], [6.721, 9.326, 17.616], [1.733, 2.428, 17.643], [1.279, 7.758, 21.916], [6.208, 5.102, 14.159], [2.856, 2.308, 19.276], [3.964, 8.034, 18.999], [2.653, 0.764, 23.396], [1.238, 0.416, 16.17], [-0.154, 7.754, 23.45], [3.022, 5.888, 19.176], [5.088, 7.76, 23.454], [1.359, 9.423, 17.727], [8.98, 0.661, 18.773], [7.907, 0.76, 23.414], [5.841, 4.456, 17.807], [3.943, 2.509, 23.025], [3.127, 0.059, 15.612], [2.692, 6.006, 21.433], [9.186, 8.048, 19.258], [1.28, 4.257, 21.918], [2.698, 9.52, 21.435], [4.123, 3.964, 19.047], [5.424, 9.512, 21.643], [7.69, 2.348, 19.329], [9.766, 5.62, 18.512], [2.649, 4.26, 23.391], [9.201, 2.505, 23.035], [0.164, 6.006, 21.635], [5.561, 3.132, 13.967], [7.904, 7.76, 23.408], [6.534, 4.26, 21.934], [-0.154, 4.256, 23.452], [9.502, 10.05, 12.178], [2.696, 2.507, 21.434], [1.684, 5.976, 17.689], [2.65, 7.761, 23.386], [9.859, 1.15, 16.614], [7.744, 9.549, 19.25], [1.561, 7.677, 19.806], [9.198, 6.005, 23.034], [6.704, 0.701, 19.898], [7.903, 4.258, 23.408], [7.953, 9.517, 21.452], [0.582, 4.159, 17.766], [-0.15, 0.756, 23.455], [6.631, 7.797, 19.778], [6.538, 0.76, 21.937], [0.478, 9.63, 14.97], [5.423, 2.51, 21.644], [6.533, 7.76, 21.935], [1.498, 0.78, 19.89], [1.369, 2.067, 14.814], [4.353, 9.997, 15.413], [3.639, 1.934, 13.753], [8.208, 10.421, 12.505], [4.826, 6.402, 14.777], [9.491, 2.835, 18.311], [9.83, 7.84, 16.521], [7.136, 1.836, 15.204], [4.521, 8.566, 15.686], [6.932, 6.258, 17.779], [3.031, 7.736, 13.925], [0.368, 3.019, 14.86], [8.019, 5.936, 13.968], [4.104, 7.53, 14.743], [0.557, 7.042, 14.371], [8.135, 3.04, 12.378], [9.475, 2.88, 12.645], [9.813, 2.994, 13.963], [0.33, 3.97, 15.83], [9.565, 1.505, 17.854]]}, "run_times": ["melt and quench of 2 cells with the learned potential PET-MAD, 64 runs (164 atoms): 2,804 to 8,060 s each on 4 vCPUs (AMD EPYC, Intel Xeon).", "r²SCAN relaxation, 128 runs (164 atoms): 140 to 1,223 s each on 16 vCPUs (AMD EPYC, Intel Xeon).", "HSE06 single point, 4 runs (164 atoms): 433 to 554 s each on 16 vCPUs (AMD EPYC)."]}